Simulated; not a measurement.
{"formula": "Ni2Pd8Zn", "space_group": "C2/m", "property": "magnetocrystalline anisotropy and orbital moments", "method": {"name": "r²SCAN with spin–orbit coupling, in the projected form, by second variation, summed by tetrahedra", "program": "dft", "known_error": "On 20 ferromagnetic metals in our tests, given their measured structures and orders, it had the measured easy direction for 16 and the anisotropy constant within a factor of two for 10, but another order can reverse its sign. r²SCAN has no unique form for spins that can tilt. On 60 random magnets with small cells, in the DFT code but with smearing, older PAW data and coarser k-meshes, the spin–orbit part in its multicollinear form, which we trust less, differed from the projected form's by a median of 21%, and had the other sign for 6. In the projected form, second variation came within 10% of self-consistent runs for 56 of the 58 of those that had both."}, "notes": ["The anisotropy field is 2K/M, the magnetic hardness is √(K/μ₀M²), and the bound on the energy product is for a coercivity as large as that field.", "The anisotropy is for 0 K, and includes the dipolar energy. We haven't tested the orbital moments against measurements.", "An element's sites are numbered as they come in the structure.", "The remaining notes are on the crystal's structure and ground state.", "r²SCAN can give a metal moments that are too large, or that the real one lacks, and can choose the wrong order."], "values": {"anisotropy_constant_MJ_per_m3": 0.35, "anisotropy_energy_meV_per_magnetic_atom": 0.17, "easy_axis": "[0.06 0 1]", "hard_axis": "[301]", "direction_is_clear_of_the_k_point_error": true, "anisotropy_field_T": 3.1, "magnetic_hardness_parameter": 2.31, "bound_on_the_energy_product_kJ_per_m3": 17, "spin_magnetisation_T": 0.29, "orbital_moments_μB": {"spins along [0.06 0 1]": {"Ni": 0.082, "Pd1": 0.024, "Pd2": 0.028, "Pd3": 0.018, "Pd4": 0.022}, "spins along b": {"Ni": 0.073, "Pd1": 0.024, "Pd2": 0.026, "Pd3": 0.023, "Pd4": 0.02}}}, "structure": {"cell": {"a": 13.724, "b": 3.897, "c": 6.072, "beta": 106.28}, "sites": [["Ni", "4i", 0.2735, 0, 0.3604], ["Pd", "4i", 0.0973, 0, 0.4608], ["Pd", "4i", 0.1806, 0, 0.921], ["Pd", "4i", 0.3559, 0, 0.7995], ["Pd", "4i", 0.4551, 0, 0.2674], ["Zn", "2a", 0, 0, 0]], "relaxed_in": "r²SCAN", "starting_structure": "a calculated one from the Alexandria database"}, "ground_state": {"method": "r²SCAN", "program": "dft", "energy_above_hull_meV_per_atom": 26, "magnetic_order": "ferromagnetic"}, "notes_on_the_results": {"notes": ["Spin–orbit coupling is added to the collinear state by second variation. In r²SCAN the spin moments within atomic spheres are Ni 1.19, Pd1 0.22, Pd2 0.23, Pd3 0.24, Pd4 0.17 μB.", "The easiest direction is [0.06 0 1]. Spins along b cost 0.172 meV per magnetic atom more, and along [301], the hardest, 0.220. The barrier between the first two is K = 0.355 MJ/m³, to within about 0.054 from the k-points and how they are summed.", "In meV per magnetic atom, the energy along b less that along [0.06 0 1] is made of +0.136 from spin–orbit coupling in second variation with smearing, +0.038 from removing the smearing and −0.002 from the dipolar fields between the atoms (without a sample's shape). Half the change in each element's spin–orbit energy is Ni +0.024, Pd +0.107, Zn +0.001. That splits what two elements cause together equally between them, and would add up to the first part if second order were exact.", "Orbital moments are means over a site's atoms, projected on orthogonalised (Löwdin) atomic orbitals, in second variation, and positive where parallel to the atom's spin.", "The dipolar part is summed over the spin density of the run without spin–orbit coupling. It leaves out each atom's field on itself, taking an atom to be all the points that lie nearest to it.", "In its projected form, r²SCAN sees the spin density only along the direction that is being tested, so a tilt of the spins away from that direction has no exchange field.", "The finest k-mesh has 2,160 points. The directions' energies are summed on it by tetrahedra, which have no smearing but converge more slowly with the k-mesh. The density, the spin and orbital moments and the elements' shares have a Gaussian smearing of 0.1 eV. The PAW data and the cutoff, of 528 eV, are the defaults of the DFT code."]}, "run_times": {"this_property": ["r²SCAN single point (11 atoms, 270 k-points, spin-polarised): 45 s on 8 vCPUs (Intel Xeon).", "NumPy and SciPy, dipolar sum over the spin density: 4 s on 8 vCPUs (Intel Xeon).", "r²SCAN single point with force-theorem magnetic anisotropy, continued from the converged state (11 atoms, 270 k-points, 2,160-point k-mesh for the non-self-consistent bands, spin-polarised): 5.3 min on 8 vCPUs (Intel Xeon).", "Together these used 49 vCPU-minutes."]}}